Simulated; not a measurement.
{"formula": "YHf5N6", "space_group": "C2/m", "property": "orbital make-up of the electronic states", "method": {"name": "r²SCAN, with Löwdin's projections of the states", "program": "our DFT code", "known_error": "In our tests on 61 crystals, our DFT code and VASP agreed within 0.05 eV on a centre and 1 point on a share nine times in ten, but another choice of orbitals often changes a share by 10 to 60% of itself, and typically moves a centre by 0.1 eV, or by 0.3 for an early metal's d and 0.7 for a metal's p."}, "notes": ["Our DFT code projects the states on free atoms' orbitals, made orthogonal by Löwdin's method, and our own script averages over energy, so counts and shares are approximate.", "A shell's centre is the mean energy of the middle 80% of its filled states, over all its element's atoms, and its marks are the means around their 10% and 90% points. Its count includes its share of the bonds, so a formally empty shell has one too.", "What a shell has below the lowest energy that is counted, as in the 2s bands of N, O and F, is left out, so its count can be short.", "Energies are from the Fermi level, and states are counted down to −12 eV. A shell may have gaps between its marks, so its centre is a mean and needn't be a level. Weight in a distant band can pull a mark far out, and the centre too.", "Densities of states are of both spins, and are converged to about 5%, except beside narrow peaks and in dips. Those at the Fermi level are averaged over about 0.1 eV, so beside a steep edge they take in its tail.", "The rest of the states lies in shells that aren't named, such as most elements' outer s, or in no orbital, as between the atoms. Most metals' empty p shells aren't projected on, so their neighbours' counts and shares take in part of that weight.", "The d shell of Y is wide enough to take in part of the neighbours' states, so its weight in the filled states and at the Fermi level can be too high.", "These states are calculated without spin–orbit coupling, which would split Hf 5d."], "values": {"filled_shells": {"Y 4d": {"electrons_per_atom": 1.8, "centre_eV": -4.53, "lower_mark_eV": -7.4, "upper_mark_eV": -0.7}, "Hf 5d": {"electrons_per_atom": 2.3, "centre_eV": -4.65, "lower_mark_eV": -7.3, "upper_mark_eV": -0.6}, "N 2p": {"electrons_per_atom": 4.1, "centre_eV": -5.58, "lower_mark_eV": -7.3, "upper_mark_eV": -3.9}}, "states_at_the_fermi_level_per_eV_per_atom": 0.28, "mean_states_per_eV_per_atom_in_ranges_from_the_fermi_level": {"−1.5 to 0 eV": 0.2, "−0.3 to 0 eV": 0.26, "0 to 0.3 eV": 0.29, "0 to 1.5 eV": 0.34}, "shares_at_the_fermi_level_percent": {"Hf 5d": 70, "N 2p": 17, "Y 4d": 9, "the rest": 4}, "states_at_the_fermi_level_per_eV_per_atom_of_its_element": {"Y 4d": 0.3, "Hf 5d": 0.47, "N 2p": 0.092}}, "structure": {"cell": {"a": 5.608, "b": 9.7, "c": 5.609, "beta": 109.47}, "sites": [["Y", "2a", 0, 0, 0], ["Hf", "2d", 0, 0.5, 0.5], ["Hf", "4g", 0, 0.3336, 0], ["Hf", "4h", 0, 0.1653, 0.5], ["N", "4i", 0.2585, 0, 0.7452], ["N", "8j", 0.242, 0.3285, 0.7408]], "relaxed_in": "r²SCAN", "starting_structure": "a calculated one from the Alexandria database"}, "ground_state": {"method": "r²SCAN", "program": "our DFT code", "energy_above_hull_meV_per_atom": 43, "magnetic_order": "none"}, "notes_on_the_results": {"notes": ["Within 1.5 eV of the Fermi level the density of states, per eV and atom and averaged over about 0.1 eV, is highest (0.38) at +1.40 eV. Within 1.5 eV of the Fermi level it is lowest (0.13) at the lower end of that range."]}, "run_times": {"this_property": ["Our DFT code, r²SCAN single point with density of states (12 atoms, 448 k-points, 2,548-point k-mesh for the density of states): 55 s on 16 vCPUs (AMD EPYC)."]}}